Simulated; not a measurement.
{"formula": "FeP3O9", "space_group": "Cc", "property": "surface energy and band edges", "of": {"face": "(1 3 0)", "terminations": ["O (out of 3 O), with 2 O (out of PO6) at 0.35 Å, FeO (out of Fe3O) at 1.01 Å, P3O2 at 1.41 Å, 2 O (out of 3 O) at 1.66 Å, O at 1.79 Å, half a plane of O at 2.13 Å and O at 2.25 Å beneath it as cut", "half a plane of O, with O (out of 3 O) at 0.40 Å, 2 Fe (out of Fe3O) at 1.06 Å, P2O2 at 1.30 Å, PO4 (out of PO6) at 1.59 Å, O at 1.94 Å, 2 O (out of 3 O) at 2.17 Å and 2 O at 2.38 Å beneath it as cut"]}, "method": {"name": "r²SCAN+U (U = 2.5 eV on Fe) on a slab", "program": "dft"}, "notes": ["The cut isn't flat, but goes round some atoms.", "The cut breaks 8.6 Fe–O (1.97 to 2.03 Å) bonds per nm², for the two new faces together.", "The slab's two sides differ, so its energy and stress are their means, and any pair of numbers is in the order of the terminations.", "With a U, the d or f electrons at a face may have several states, and no other was sought.", "The slab is bare and stoichiometric. A learned potential (PET-OMat) chose its cut.", "The remaining notes are on the crystal's structure and ground state.", "In our tests on oxides, the gap in r²SCAN with a U missed measured ones by 0.5 eV on average, and was about as often too wide as too narrow.", "r²SCAN+U can choose the wrong magnetic order, or give one to a crystal that really has none."], "caution": "Some of these results are doubtful; see the notes after them.", "values": {"mean_surface_energy_J_per_m2": null, "ionisation_energy_eV": null, "electron_affinity_eV": null}, "structure": {"cell": {"a": 13.205, "b": 19.171, "c": 9.456, "beta": 126.96}, "sites": [["Fe", "4a", 0, 0.0786, 0], ["Fe", "4a", 0.0022, 0.4108, 0.0027], ["Fe", "4a", 0.4811, 0.2564, 0.9662], ["P", "4a", 0.1295, 0.1949, 0.3043], ["P", "4a", 0.131, 0.1365, 0.8134], ["P", "4a", 0.1442, 0.4728, 0.8358], ["P", "4a", 0.2245, 0.3552, 0.708], ["P", "4a", 0.2522, 0.3136, 0.256], ["P", "4a", 0.266, 0.0206, 0.7769], ["P", "4a", 0.3479, 0.1379, 0.6556], ["P", "4a", 0.352, 0.1989, 0.1529], ["P", "4a", 0.3627, 0.469, 0.6765], ["O", "4a", 0.0184, 0.2132, 0.3006], ["O", "4a", 0.0314, 0.1084, 0.8261], ["O", "4a", 0.0477, 0.4644, 0.8683], ["O", "4a", 0.0883, 0.1688, 0.6427], ["O", "4a", 0.1004, 0.1622, 0.1405], ["O", "4a", 0.1265, 0.4691, 0.2187], ["O", "4a", 0.1294, 0.3073, 0.565], ["O", "4a", 0.1329, 0.3365, 0.0843], ["O", "4a", 0.1511, 0.0141, 0.1232], ["O", "4a", 0.1523, 0.401, 0.761], ["O", "4a", 0.2168, 0.1435, 0.4647], ["O", "4a", 0.2163, 0.1912, 0.9675], ["O", "4a", 0.2209, 0.26, 0.3548], ["O", "4a", 0.232, 0.0772, 0.8652], ["O", "4a", 0.2622, 0.4079, 0.6158], ["O", "4a", 0.2813, 0.4763, 0.021], ["O", "4a", 0.3329, 0.0625, 0.709], ["O", "4a", 0.3348, 0.2712, 0.2159], ["O", "4a", 0.3383, 0.3672, 0.3875], ["O", "4a", 0.3399, 0.3254, 0.8723], ["O", "4a", 0.3546, 0.1903, 0.7773], ["O", "4a", 0.3654, 0.0225, 0.4297], ["O", "4a", 0.3743, 0.1428, 0.2775], ["O", "4a", 0.3958, 0.5013, 0.3451], ["O", "4a", 0.4514, 0.21, 0.1268], ["O", "4a", 0.4544, 0.1377, 0.6417], ["O", "4a", 0.4718, 0.4462, 0.6792]], "relaxed_in": "r²SCAN+U (U = 2.5 eV on Fe)", "starting_structure": "a measured one from the Crystallography Open Database", "slab": {"atoms": 234, "thickness_A": 16.4, "surface_cell": {"a": 9.46, "b": 18.67, "gamma": 82.4}}}, "ground_state": {"method": "r²SCAN+U", "program": "dft", "energy_above_hull_meV_per_atom": 0, "magnetic_order": "antiferromagnetic"}, "notes_on_the_results": {"notes": ["As cut, the slab has an electric field inside, from a polar cut or from charge that passes between its sides, and it wasn't relaxed. Another termination of this face needn't have one. Such a field tilts a slab's levels, and makes its energy depend on its thickness. So its figures are unreliable, and none is given as a value."], "on_the_method": {"known_error": "None applies, since it gives no value."}}, "run_times": {"this_property": ["The learned potential PET-OMat, first guess at the structure, which DFT may not use (78 atoms): 33 s on 4 vCPUs (AMD EPYC).", "The learned potential PET-OMat, screening and relaxations of candidate slabs, 10 runs: from 10 s (at most 96 atoms) to 22 min (at most 200 atoms, 10 faces) on 16 vCPUs, summing to 55 min.", "r²SCAN+U single point, 12 runs (spin-polarised): from 7.2 min (78 atoms, 240 k-points) to 75 min (234 atoms, 36 k-points, cell with vacuum) on 32 vCPUs, summing to 7.3 h.", "r²SCAN+U single point, 16 runs (spin-polarised): from 44 s (78 atoms, 12 k-points) to 37 min (156 atoms, 25 k-points, cell with vacuum) on 16 vCPUs (AMD EPYC), summing to 2.6 h.", "r²SCAN+U single point (78 atoms, 216 k-points, spin-polarised): 14 min on 16 vCPUs (Intel Xeon).", "r²SCAN+U single point (78 atoms, 240 k-points, spin-polarised): 21 s on one H100 GPU.", "r²SCAN+U single point, 2 runs (spin-polarised): 5.2 min (78 atoms, 252 k-points) and 28 min (156 atoms, 36 k-points, cell with vacuum) on 32 vCPUs (AMD EPYC).", "r²SCAN+U relaxation in a fixed cell (156 atoms, 4 k-points, spin-polarised, cell with vacuum, 8 steps): 8.0 min on 16 vCPUs (AMD EPYC).", "r²SCAN+U relaxation in a fixed cell (156 atoms, 16 k-points, spin-polarised, cell with vacuum, 9 steps): 17 min on 32 vCPUs (AMD EPYC).", "r²SCAN+U relaxation in a fixed cell, 4 runs (spin-polarised, cell with vacuum): from 15 min (234 atoms, 9 k-points, 11 steps) to 83 min (234 atoms, 16 k-points, 19 steps) on 32 vCPUs (AMD EPYC), summing to 2.8 h.", "r²SCAN+U relaxation in a fixed cell, 2 runs (156 atoms, 4 k-points, spin-polarised, cell with vacuum): 14 min (14 steps) and 16 min (25 steps) on 16 vCPUs (AMD EPYC).", "r²SCAN+U single point with band energies, 2 runs (234 atoms, bands at 14 k-points, spin-polarised, cell with vacuum): 32 min (25 k-points) and 55 min (36 k-points) on 32 vCPUs.", "r²SCAN+U single point with band energies, 3 runs (spin-polarised): from 28 s (78 atoms, 6 k-points, bands at 1 k-point) to 18 min (234 atoms, 9 k-points, bands at 14 k-points, cell with vacuum) on 16 vCPUs (AMD EPYC), summing to 20 min.", "HSE06 single point, 2 runs (spin-polarised): 82 s (78 atoms, 6 k-points) and 18 min (156 atoms, 4 k-points, cell with vacuum) on 32 vCPUs.", "HSE06 single point (156 atoms, 4 k-points, spin-polarised, cell with vacuum): 16 min on 16 vCPUs (AMD EPYC).", "Together these used 487 vCPU-hours and 21 s of an H100.", "These runs were for 9 cuts of its faces together."]}}